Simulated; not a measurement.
{"formula": "C26H36B10O8", "space_group": "P-1", "property": "band gap", "method": {"name": "HSE06, without phonons or spin–orbit coupling, but for the values that name the coupling", "program": "dft", "known_error": "In our tests on crystals of molecules or rare-gas atoms, HSE06's gap was 2 to 4.6 eV narrower than our G₀W₀'s and 3.8 narrower than one measured band gap, though 0.3 above one edge of absorption."}, "notes": ["Coordinates of k are in the reciprocal axes of the conventional cell."], "structure": {"cell": {"a": 6.887, "b": 10.429, "c": 10.804, "alpha": 111.12, "beta": 95.35, "gamma": 103.35}, "sites": [["C", "2i", 0.0561, 0.4896, 0.3599], ["C", "2i", 0.1191, 0.3474, 0.1306], ["C", "2i", 0.1205, 0.4792, 0.2281], ["C", "2i", 0.1712, 0.1967, 0.9069], ["C", "2i", 0.1841, 0.34, 0.0104], ["C", "2i", 0.1893, 0.6027, 0.2038], ["C", "2i", 0.2043, 0.0698, 0.6828], ["C", "2i", 0.2539, 0.4641, 0.9874], ["C", "2i", 0.2565, 0.5955, 0.0845], ["C", "2i", 0.3134, 0.1016, 0.5781], ["C", "2i", 0.3268, 0.7248, 0.0543], ["C", "2i", 0.3595, 0.0978, 0.2404], ["C", "2i", 0.37, 0.9718, 0.1205], ["H", "2i", 0.0517, 0.7502, 0.4408], ["H", "2i", 0.0416, 0.0174, 0.6434], ["H", "2i", 0.0665, 0.2486, 0.1452], ["H", "2i", 0.1752, 0.764, 0.7306], ["H", "2i", 0.1894, 0.7057, 0.2769], ["H", "2i", 0.2037, 0.0866, 0.2567], ["H", "2i", 0.2538, 0.1735, 0.5432], ["H", "2i", 0.2637, 0.3317, 0.3925], ["H", "2i", 0.2663, 0.0015, 0.7216], ["H", "2i", 0.2659, 0.9559, 0.0304], ["H", "2i", 0.3059, 0.5046, 0.7029], ["H", "2i", 0.2945, 0.0019, 0.4911], ["H", "2i", 0.304, 0.4599, 0.8945], ["H", "2i", 0.4029, 0.6452, 0.4931], ["H", "2i", 0.4114, 0.1943, 0.2204], ["H", "2i", 0.4576, 0.1108, 0.3322], ["H", "2i", 0.4757, 0.1512, 0.6192], ["H", "2i", 0.4768, 0.0179, 0.9007], ["B", "2i", 0.0293, 0.6488, 0.4689], ["B", "2i", 0.1072, 0.6574, 0.6324], ["B", "2i", 0.155, 0.3991, 0.4421], ["B", "2i", 0.1856, 0.5026, 0.6162], ["B", "2i", 0.2397, 0.5883, 0.504], ["O", "2i", 0.1149, 0.085, 0.9214], ["O", "2i", 0.2265, 0.2052, 0.7932], ["O", "2i", 0.3092, 0.8439, 0.1498], ["O", "2i", 0.3922, 0.7226, 0.9533]], "relaxed_in": "r²SCAN+rVV10", "starting_structure": "a measured one from the Crystallography Open Database"}, "values": {"band_gap_eV": 4.44, "gap_type": "indirect", "valence_top_at": "zone-boundary point k = (0.5, −0.5, 0.5)", "conduction_bottom_at": "zone-boundary point k = (0, 0.5, 0)", "least_direct_gap_eV": 4.54, "least_direct_gap_at": "zone-boundary point k = (0.5, −0.5, 0.5)", "band_gap_with_spin_orbit_eV": 4.44}, "ground_state": {"method": "r²SCAN+rVV10", "program": "dft", "energy_above_hull_meV_per_atom": 311, "band_gap_eV": 3.67, "magnetic_order": "none"}, "notes_on_the_results": {"notes": ["Spin–orbit coupling doesn't change the gap in r²SCAN on this structure, and so is taken not to change HSE06's."]}, "run_times": {"this_property": ["HSE06 single point with band energies (80 atoms, 12 k-points, bands at 6 k-points): 39 s on 32 vCPUs (Intel Xeon).", "r²SCAN single point, 2 runs (80 atoms): 13 s (16 k-points) and 25 s (60 k-points) on 16 vCPUs.", "r²SCAN single point with band energies, 3 runs (80 atoms, 16 k-points): from 18 s (bands at 15 k-points) to 56 s (bands at 78 k-points) on 16 vCPUs (Intel Xeon), summing to 1.8 min.", "r²SCAN+SOC single point with band energies (80 atoms, 16 k-points, with a search for the band edges over many further k-points): 88 s on 16 vCPUs (Intel Xeon).", "Together these used 83 vCPU-minutes.", "Of these, the runs added for a study of the band edges with spin–orbit coupling (methods run: r²SCAN, r²SCAN+SOC) used 62 vCPU-minutes.", "A calculation may also rest on runs that weren't added for it."]}}